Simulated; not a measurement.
{"formula": "MnO", "space_group": "R-3m", "property": "relaxed structure and ground state", "method": {"name": "PBEsol", "program": "dft", "in_general": "The crystal is relaxed with density functional theory in a plane-wave PAW code, using PBEsol, a GGA functional, with spin. DFT starts from a learned potential's guess (PET-MAD or PET-OMat) where that lies near the starting structure, and from the starting structure too where the guess goes far. A few collinear magnetic orders are tried wherever a moment survives, and the relaxation keeps the starting symmetry unless such an order lowers it. All this is at 0 K, for perfectly ordered crystals, without zero-point energy, spin–orbit coupling, a Hubbard U or long-range dispersion forces."}, "structure": {"cell": {"a": 3.144, "c": 7.271}, "sites": [["Mn", "3a", 0, 0, 0], ["O", "3b", 0, 0, 0.5]], "relaxed_in": "PBEsol", "starting_structure": "a measured one from the Crystallography Open Database", "before_relaxation": {"space_group": "Fm-3m", "cell": {"a": 4.446}, "sites": [["Mn", "4a", 0, 0, 0], ["O", "4b", 0.5, 0.5, 0.5]]}}, "values": {"volume_Å3_per_atom": 10.38, "density_g_per_cm3": 5.68, "formation_energy_eV_per_atom": -1.19, "band_gap_eV": 0.86, "least_direct_gap_eV": 1.14, "magnetic_order": "antiferromagnetic", "net_spin_moment_μB_per_formula_unit": 0.0, "largest_atomic_spin_moment_μB": 3.96}, "measured": ["Measured at an unlisted temperature, in space group Fm-3m: a = 4.446 Å (Zhang, Physics and Chemistry of Minerals, 1999; COD 9006658). The relaxed volume is 5.6% smaller. The relaxed crystal is less symmetric than the measured one: its cell's shape differs by strains of up to 3.8%."], "notes_on_the_results": {"notes": ["Relaxed MnO: space group R-3m, 2 atoms in the primitive cell, 10.38 Å³ per atom, 5.68 g/cm³", "The crystal began in space group Fm-3m with 2 atoms in the primitive cell, and lost some of that symmetry.", "Neighbours: Mn has 6 O at 2.18 Å [MnO₆ octahedron]. O has 6 Mn at 2.18 Å. The shortest Mn–Mn distance is 3.03 Å.", "Formation energy: −1.190 eV per atom, from α-Mn (space group I-43m, taken as ferrimagnetic, unlike the real metal) and O₂ molecules.", "Magnetism: antiferromagnetic, with no net moment. Spins are opposed in all of the Mn–Mn pairs at 3.03 Å and in none at 3.14 Å. The spins form alternating (001) layers, 2.4 Å apart. In the usual cubic axes of the undistorted crystal, they are (111) layers. The pairs that O bridges at over 140° are Mn–O–Mn at 4.37 Å (180°), all opposed. The moments within atomic spheres, whose radii are about 0.4 of each atom's shortest bond and so grow with it, are Mn ±3.96 μB.", "This is the lowest state found from six collinear starts. On the structure relaxed from parallel spins, rougher runs with fewer k-points give the states these energies in meV per Mn, by the share of Mn–Mn pairs that are opposed: this order (half at 3.07 Å and all at 4.34 Å), −123; 2/3 at 3.07 Å and 1/3 at 4.34 Å, −81; 2/3 at 3.07 Å and none at 4.34 Å, −57; 1/3 at 3.07 Å and 1/3 at 4.34 Å, −40; parallel, 0. With each relaxed and with the full k-points, this state lies 141 meV per Mn below parallel spins. The list leaves out further states, from −19.6 up. In the list, the states at −81, −57, −40 and 0 are metals.", "Band gap (PBEsol): 0.86 eV, indirect. The least direct gap is 1.14 eV. That is in the zone of the magnetic cell, which is twice as large as the crystal's primitive cell and folds its bands."]}, "run_times": {"this_calculation": ["PBEsol single point, 10 runs (spin-polarised): from 1 s (2 atoms, 7×7×7 k-mesh) to 11 s (4 atoms, 864 k-points) on 4 vCPUs (Intel Xeon), summing to 46 s.", "PBEsol relaxation, 3 runs (spin-polarised): from 6 s (4 atoms, 500 k-points, 6 steps) to 39 s (2 atoms, 22×22×22 k-mesh, 5 steps) on 4 vCPUs (Intel Xeon), summing to 56 s.", "PBEsol single point with band energies, 3 runs (4 atoms, 864 k-points, spin-polarised): from 2 s (bands at 11 k-points) to 17 s (bands at 300 k-points) on 4 vCPUs (Intel Xeon), summing to 22 s.", "Together these used 8.3 vCPU-minutes."]}}